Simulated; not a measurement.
{"subject": "A step of wet etching: the Zr–O bond of Zr(OH)F₂–OZr(OH)₃, attacked in water by H₃O⁺ (hydrolysis), with 3 further water molecules", "context": "The cluster is a free molecule that stands for one site of ZrO₂, with no lattice to hold it. A metal starts with at most four neighbours here, fewer than it has in many solids, and so may react far more easily than its film. Its levels include its uptake of water, which is taken to be fast, so they aren't like for like with a nonmetal's. It can take up only the case's own few waters, which it shares with any second metal, so it may still have too few. The etchant is met in acid baths. Clusters and etchants are crossed systematically, so this needn't be a workable etch, and one step's rate isn't a film's etch rate.", "cluster_smiles": "[OH][Zr]([OH])([OH])[O:2][Zr:1]([OH])([F])[F]", "etchant_smiles": "[OH3+:3]", "numbered_atoms": "1 is the centre, 2 leaves it, and 3 or an atom like it attacks. Protons on N, O, S and halogens are free to move, so the names are of the starting forms.", "total_charge": 1, "method": {"search": "A learned potential (OrbMol-v2), with a correction for the solvent that we fitted to DFT, searched at random for the complexes, intermediates and saddles, with protons passing directly or by way of the other molecules. It kept only paths on which the named etchant breaks the named bond, though a water may bind the centre too, and which leave the cluster's other bonds whole. So an attack by another of the molecules, on another bond or on a capping group may be faster. It also left out structures with a further bridge to a metal, which can be much lower. Most of that search ran on a quicker network that we taught to copy the potential, which then refined the lowest. A second search tried more of the waters on each metal, and other ways of sharing them and their protons, at the minima and saddles of the likelier paths, and a third did so again at those that then seemed to decide the barrier. DFT converged those that seemed clearly lower, and ωB97M-V chose among them. B3LYP-D4 binds each of a metal's ligands about 10 kJ/mol more weakly than ωB97M-V. That, and its liking for H₃O⁺, were then allowed for in choosing those forms, the paths and the side wells. All structures are closed shells, so no path by way of radicals, or of the solid's own electrons and holes, was searched.", "structures_and_vibrations": "B3LYP-D4 in PySCF, in a C-PCM continuum of water with SMD's radii (but at least 2 Å for metals), then converged the lowest candidates, followed each saddle downhill to both its ends by relaxations in short steps, and gave the vibrations, by differences of its forces. Its basis is def2-SVP on H to F, and def2-TZVP on heavier atoms without the main groups' f functions, with diffuse functions on N, chalcogens and halogens. Every structure, vibration and energy here is from DFT or beyond. ", "energies": "Final energies are single points by PySCF, in the def2-TZVPD basis with density fitting, in SMD's continuum of water at 25 °C, with SMD18's radii for Br and I and at least 2 Å for each metal. Elements past Kr have def2's scalar-relativistic core potentials, and there is no other relativity, no spin–orbit coupling and no counterpoise correction. The second continuum is C-PCM, with 1.2 times the van der Waals radii (1.32 Å for H, and at least 2.4 Å for metals) and no surface tensions. The values in a vacuum are on the same structures. There most ions with two or more negative charges don't bind their last electrons, which only the basis holds in. CCSD(T) is a composite estimate of its basis limit in a vacuum, with ωB97M-V's solvation energy added: Hartree–Fock in quadruple zeta, MP2's correlation extrapolated from triple and quadruple zeta (both by PySCF), and Psi4's DLPNO-CCSD(T) less its local MP2 in triple zeta, with its normal cut-offs, but for a tight one on pairs and looser ones on triples. The bases are jun-cc-pV(n+d)Z for H, B to F and Al to Cl, cc-pwCVnZ for the d block, and aug-cc-pwCVnZ less its highest diffuse shell for the heavier p block, with core potentials from Cu on. The d block's outer cores and the heavier p block's d shells are correlated, and other cores are frozen. On 14 small reactions of ours, the local approximation was 0.014 eV (0.6% of their mean size) from canonical CCSD(T) on average, and at most 0.04 eV (3%), and bound every complex a little too weakly.", "charges_and_bond_orders": "Charges, Wiberg's bond orders (both in intrinsic atomic orbitals) and frontier levels are ωB97M-V's in SMD. Atoms are numbered by their lines in that point's own structure, and angles are in degrees.", "free_energies": "A free energy adds to each method's energy the zero-point and thermal terms of a rigid rotor and harmonic oscillator, with Grimme's free-rotor entropy for soft modes, at 1 mol/L. Each state is the lowest arrangement that was found for it, with no symmetry number or entropy of conformers, so values are for one bond. Changes of conformer and of hydrogen bonds, the moves of protons away from an intermediate's centre or within the reactants' and products' complexes, and a metal's uptake of water are all taken to be fast.", "barriers_and_rates": "The barrier is the largest rise in free energy along the path, from the separate reactants, their complex, or any intermediate that is reached before that rise's top. B3LYP-D4, with estimated thermal terms, judges which minima off the path are so reached. But where such a minimum seemed deep enough to raise the barrier, and its way in lay within about 30 kJ/mol of that top, ωB97M-V at 25 °C settles it for all methods. Every method's barrier is along the path that is lowest by ωB97M-V, which needn't be its own lowest. Rates are Eyring's, with no tunnelling or recrossing. The continuum is that of pure water at 25 °C at every temperature, which is a rough stand-in for a hot or concentrated bath, and its own entropy is counted in the energy. Bringing molecules together costs a gas's entropy here, so a barrier from the separate reactants probably grows too fast with temperature, by roughly 15 kJ/mol in 100 K, and these rates give no reliable activation energy."}, "known_errors": "These calculations missed their check against measurements, in every method. On 31 measured rates of molecules in water, ωB97M-V's barriers are 13 kJ/mol (17%) off on average, which is over a hundredfold in rate. It orders 49 of 53 clearly different pairs of molecules' rates rightly, but its differences are about as far off as the measured ones are large. Against 19 etch rates of Si, Ge and their compounds, each taken as one site's barrier, it's 27 kJ/mol (30%) off, and orders only 16 of 21 clear pairs rightly, so it doesn't predict selectivities. Its 22 activation energies are 30 kJ/mol (51%) too low on average. No molecule tested an oxidation, fluoride's attack on Si, or any bond of Si or Ge but Si–O, and nothing tested HfO₂, ZrO₂, a low-k film or any III–V compound but AlN. For metals, ωB97M-V's barriers are 15 kJ/mol (29%) too low on average for eight exchanges on dissolved Al and Ga. Against nine etch rates of metals' oxides they are 44 (54%) too low, and order only 8 of 14 clear pairs rightly. Water's own path also runs in such a bath, so a barrier above water's doesn't mean that this etchant slows the step. In our own tests, three new searches in place of the one, with an earlier and less thorough way of following them up, moved 102 barriers by 4 kJ/mol (6%) on average, 13 of them by over 10, and by at most 26. Converging and vibrating the structures again in a triple-zeta basis on every atom moved 21 smaller cases' barriers by 1.2 kJ/mol (1.4%) on average, and by at most 4. The forces leave out the grid's response. Adding it, on a finer grid, moved 34 structures' free energies by 0.3 kJ/mol on average (0.4% of a typical barrier), and by at most 3.", "separate_reactants": {"about": "The zero of every level is the cluster alone at 1 mol/L, and the etchant together with its waters at 1 mol/L, each in the continuum. Its metal has taken up no more water there, so the other levels include any that it then binds.", "cluster": {"centre": "Zr6", "centre's_charge": 1.95, "centre's_neighbours": [{"atoms": "Zr6–O5", "group": "O(Zr), which leaves", "length_ang": 1.943, "bond_order": 0.98, "charge": -0.83, "hydrogen_bonds_accepted": 0}, {"atoms": "Zr6–O7", "group": "OH", "length_ang": 1.963, "bond_order": 0.93, "charge": -0.86, "hydrogen_bonds_accepted": 0, "angle_from_the_leaving_atom": 101}, {"atoms": "Zr6–F8", "group": "F", "length_ang": 1.972, "bond_order": 0.7, "charge": -0.57, "hydrogen_bonds_accepted": 0, "angle_from_the_leaving_atom": 111}, {"atoms": "Zr6–F9", "group": "F", "length_ang": 1.972, "bond_order": 0.7, "charge": -0.57, "hydrogen_bonds_accepted": 0, "angle_from_the_leaving_atom": 111}], "highest_filled_eV": -11.079, "lowest_empty_eV": 0.494}, "etchant_with_its_waters": {"molecules": "H₃O⁺ + 3 H₂O", "highest_filled_eV": -12.24, "imaginary_modes_counted_as_real_per_cm": ["30i"]}}, "mechanism": "hydrolysis, in which the metal's uptake of water isn't counted as a step of its own", "lowest_path_found": [{"point": "the reactants' complex", "molecules": "Zr₂H₁₃O₉F₂⁺", "free_energy_at_25_C_kJ_per_mol": {"ωB97M-V": -123.3, "PBE0-D3(BJ)": -90.5, "r²SCAN-D4": -110.8, "LC-ωPBE-D3(BJ)": -113.3, "ωB97M-V in C-PCM": -170.8}, "energy_without_thermal_terms_by_ωB97M-V_kJ_per_mol": -194.9, "centre": "Zr6", "centre's_charge": 1.8, "centre's_neighbours": [{"atoms": "Zr6–O5", "group": "O(Zr), which leaves", "length_ang": 1.975, "bond_order": 0.91, "charge": -0.79, "hydrogen_bonds_accepted": 0}, {"atoms": "Zr6–O7", "group": "OH₂", "length_ang": 2.336, "bond_order": 0.28, "charge": -0.71, "hydrogen_bonds_accepted": 0, "angle_from_the_leaving_atom": 165}, {"atoms": "Zr6–F8", "group": "F", "length_ang": 2.009, "bond_order": 0.64, "charge": -0.6, "hydrogen_bonds_accepted": 0, "angle_from_the_leaving_atom": 104}, {"atoms": "Zr6–F9", "group": "F", "length_ang": 1.99, "bond_order": 0.68, "charge": -0.58, "hydrogen_bonds_accepted": 0, "angle_from_the_leaving_atom": 100}, {"atoms": "Zr6–O11", "group": "OH", "length_ang": 2.061, "bond_order": 0.68, "charge": -0.85, "hydrogen_bonds_accepted": 1, "angle_from_the_leaving_atom": 94}, {"atoms": "Zr6–O13", "group": "OH₂", "length_ang": 2.301, "bond_order": 0.32, "charge": -0.73, "hydrogen_bonds_accepted": 0, "angle_from_the_leaving_atom": 86}]}, {"point": "saddle 1", "what": "Between the two ends of its descents, Zr6–O5 breaks.", "unstable_mode_per_cm": "91i", "that_mode_mostly_changes": ["O5–Zr6"], "free_energy_at_25_C_kJ_per_mol": {"ωB97M-V": -66.1, "PBE0-D3(BJ)": -40.2, "r²SCAN-D4": -56.4, "LC-ωPBE-D3(BJ)": -59.4, "ωB97M-V in C-PCM": -101.1}, "energy_without_thermal_terms_by_ωB97M-V_kJ_per_mol": -132.9, "centre": "Zr6", "centre's_charge": 1.89, "centre's_neighbours": [{"atoms": "Zr6–O5", "group": "OH(Zr), which leaves", "length_ang": 3.137, "bond_order": 0.06, "charge": -0.81, "hydrogen_bonds_accepted": 1}, {"atoms": "Zr6–O7", "group": "OH", "length_ang": 2.018, "bond_order": 0.77, "charge": -0.82, "hydrogen_bonds_accepted": 1, "angle_from_the_leaving_atom": 80}, {"atoms": "Zr6–F8", "group": "F", "length_ang": 2.032, "bond_order": 0.57, "charge": -0.57, "hydrogen_bonds_accepted": 1, "angle_from_the_leaving_atom": 84}, {"atoms": "Zr6–F9", "group": "F", "length_ang": 1.983, "bond_order": 0.68, "charge": -0.58, "hydrogen_bonds_accepted": 0, "angle_from_the_leaving_atom": 76}, {"atoms": "Zr6–O12", "group": "OH₂", "length_ang": 2.257, "bond_order": 0.36, "charge": -0.72, "hydrogen_bonds_accepted": 0, "angle_from_the_leaving_atom": 54}, {"atoms": "Zr6–O13", "group": "OH", "length_ang": 1.956, "bond_order": 0.98, "charge": -0.81, "hydrogen_bonds_accepted": 0, "angle_from_the_leaving_atom": 169}]}, {"point": "the products' complex", "molecules": "ZrH₇O₄F₂⁺ + ZrH₆O₅", "free_energy_at_25_C_kJ_per_mol": {"ωB97M-V": -87.5, "PBE0-D3(BJ)": -66.0, "r²SCAN-D4": -79.7, "LC-ωPBE-D3(BJ)": -84.8, "ωB97M-V in C-PCM": -127.3}, "energy_without_thermal_terms_by_ωB97M-V_kJ_per_mol": -147.9, "centre": "Zr6", "centre's_charge": 1.83, "centre's_neighbours": [{"atoms": "Zr6–O5", "group": "OH(Zr), which leaves", "length_ang": 4.322, "bond_order": 0, "charge": -0.82, "hydrogen_bonds_accepted": 1}, {"atoms": "Zr6–O7", "group": "OH", "length_ang": 1.948, "bond_order": 0.99, "charge": -0.8, "hydrogen_bonds_accepted": 0}, {"atoms": "Zr6–F8", "group": "F", "length_ang": 1.98, "bond_order": 0.69, "charge": -0.57, "hydrogen_bonds_accepted": 0}, {"atoms": "Zr6–F9", "group": "F", "length_ang": 1.98, "bond_order": 0.7, "charge": -0.57, "hydrogen_bonds_accepted": 0}, {"atoms": "Zr6–O10", "group": "OH₂", "length_ang": 2.246, "bond_order": 0.36, "charge": -0.72, "hydrogen_bonds_accepted": 0}, {"atoms": "Zr6–O11", "group": "OH₂", "length_ang": 2.226, "bond_order": 0.38, "charge": -0.72, "hydrogen_bonds_accepted": 0}, {"atoms": "Zr6–O13", "group": "OH₂", "length_ang": 2.223, "bond_order": 0.39, "charge": -0.72, "hydrogen_bonds_accepted": 0}], "imaginary_modes_counted_as_real_per_cm": ["24i"]}], "barrier": {"at_25_C_kJ_per_mol": {"ωB97M-V": 57.1, "PBE0-D3(BJ)": 50.3, "r²SCAN-D4": 54.4, "LC-ωPBE-D3(BJ)": 53.9, "ωB97M-V in C-PCM": 69.7}, "range_over_the_methods_kJ_per_mol": 19.4, "that_range_as_percent_of_ωB97M-V's_barrier": 34, "by_ωB97M-V_it_runs": "from the reactants' complex to saddle 1", "its_parts_by_ωB97M-V_kJ_per_mol": {"energy_in_a_vacuum": 16.5, "the_continuum": 45.5, "zero_point_energy": -6.3, "thermal_enthalpy": -2.1, "minus_T_times_entropy": 3.5}, "the_same_rise_by_the_structures'_B3LYP-D4_kJ_per_mol": 55.2}, "rates": [{"celsius": 25, "barrier_by_ωB97M-V_kJ_per_mol": 57.1, "log10_of_the_rate_per_second_with_1_mol_per_L_of_etchant": {"ωB97M-V": 2.8, "PBE0-D3(BJ)": 4.0, "r²SCAN-D4": 3.3, "LC-ωPBE-D3(BJ)": 3.3, "ωB97M-V in C-PCM": 0.6}}, {"celsius": 80, "barrier_by_ωB97M-V_kJ_per_mol": 57.8, "log10_of_the_rate_per_second_with_1_mol_per_L_of_etchant": {"ωB97M-V": 4.3, "PBE0-D3(BJ)": 5.3, "r²SCAN-D4": 4.7, "LC-ωPBE-D3(BJ)": 4.8, "ωB97M-V in C-PCM": 2.5}}, {"celsius": 160, "barrier_by_ωB97M-V_kJ_per_mol": 59.0, "log10_of_the_rate_per_second_with_1_mol_per_L_of_etchant": {"ωB97M-V": 5.8, "PBE0-D3(BJ)": 6.7, "r²SCAN-D4": 6.2, "LC-ωPBE-D3(BJ)": 6.2, "ωB97M-V in C-PCM": 4.3}}], "net_reaction": {"about": "That bond's reaction with the neutral reagent, between separate molecules in the continuum with no explicit water, each at 1 mol/L but for water, which is pure. Against eight measured equilibria, ωB97M-V's net reactions are 28 kJ/mol (109%) too favourable for the four in which HF replaces a borate's OH, and 6 (47%) off on average for the rest.", "smiles": "O + [OH][Zr]([OH])([OH])[O][Zr]([OH])([F])[F] >> [OH][Zr]([OH])([F])[F] + [OH][Zr]([OH])([OH])[OH]", "free_energy_at_25_C_kJ_per_mol": {"ωB97M-V": 2.8, "PBE0-D3(BJ)": 6.5, "r²SCAN-D4": 6.5, "LC-ωPBE-D3(BJ)": 2.8, "CCSD(T)": 12.6, "ωB97M-V in C-PCM": -4.8}, "energy_without_thermal_terms_by_ωB97M-V_kJ_per_mol": 43.5}, "starts_in_the_search": 10790, "series": ["M(OH)F₂–OM(OH)₃, in which what changes is the element M", "Zr(OH)F₂–OZr(OH)₃ with each etchant"], "structures_ang": {"the separate cluster": ["O 0.223 2.885 -0.393", "Zr -0.241 1.010 -0.826", "O 1.394 -0.092 -1.196", "O -1.429 1.074 -2.418", "O -1.069 0.024 0.686", "Zr -0.503 -1.478 1.780", "O 1.194 -1.950 0.912", "F -1.767 -2.981 1.608", "F -0.160 -0.904 3.635", "H 0.489 3.248 0.464", "H 2.247 0.237 -1.514", "H -1.834 0.324 -2.876", "H 1.455 -1.398 0.137"], "the reactants' complex": ["O 3.213 -0.742 -1.055", "Zr 1.250 -0.585 -0.910", "O 1.431 0.594 -2.884", "O 0.966 -2.330 -2.444", "O 0.982 0.931 0.319", "Zr -0.377 1.551 1.612", "O -2.110 1.706 3.170", "F 0.656 1.881 3.303", "F -0.402 3.495 1.187", "O -0.902 -0.251 -1.534", "O -1.978 1.062 0.410", "O 0.760 -1.992 0.461", "O -0.406 -0.622 2.367", "H 3.924 -0.877 -1.693", "H 0.691 1.145 -3.187", "H 0.222 -2.942 -2.320", "H -3.023 1.867 2.881", "H -1.252 -0.994 2.659", "H 2.247 1.081 -3.081", "H 0.912 -2.947 0.466", "H -1.447 0.225 -0.816", "H -0.009 -1.268 1.704", "H -1.994 2.188 4.005", "H -2.909 0.935 0.637", "H 0.981 -2.114 -3.391", "H -1.427 -0.995 -1.867"], "saddle 1": ["O 0.737 2.372 2.192", "Zr 1.243 0.896 0.974", "O -0.240 1.859 -0.487", "O 2.825 0.203 1.914", "O -0.147 -0.522 1.436", "Zr -1.908 -1.775 -0.838", "O -0.068 -2.144 -1.579", "F -1.815 0.096 -1.625", "F -1.804 -3.216 0.521", "O 1.625 -0.285 -0.901", "O 2.673 2.267 -0.236", "O -2.656 -0.626 0.954", "O -3.282 -2.509 -2.021", "H 0.156 3.141 2.136", "H -0.852 1.247 -0.969", "H 3.604 -0.347 1.758", "H 0.325 -3.030 -1.561", "H 0.995 -1.019 -1.194", "H 0.118 -1.350 1.864", "H 1.984 0.135 -1.698", "H 3.398 2.686 0.258", "H -1.760 -0.420 1.377", "H -3.103 0.222 0.797", "H 2.280 2.965 -0.786", "H -3.546 -3.433 -2.143", "H -0.783 2.586 -0.143"], "the products' complex": ["O -0.940 1.214 1.586", "Zr -1.170 1.674 -0.378", "O -2.594 3.042 -0.285", "O 0.820 1.831 -0.700", "O -1.773 -0.189 -0.890", "Zr 1.674 -2.075 0.911", "O 1.171 -3.416 2.231", "F 2.263 -3.288 -0.539", "F 3.485 -1.640 1.583", "O 1.820 -0.577 -0.757", "O 1.099 -0.268 2.077", "O -1.236 2.217 -2.638", "O -0.466 -2.058 0.311", "H -1.604 1.270 2.288", "H -2.663 3.919 -0.688", "H 1.256 2.472 -1.281", "H 0.582 -4.051 2.656", "H 1.799 -0.874 -1.680", "H -2.211 -0.404 -1.727", "H 1.472 0.372 -0.739", "H 1.788 0.316 2.428", "H -0.672 1.738 -3.267", "H -2.091 2.348 -3.078", "H 0.270 0.306 1.913", "H -1.104 -2.536 0.862", "H -0.978 -1.341 -0.198"]}, "run_times": ["search by a learned potential (OrbMol-v2) plus a model of solvation (26 atoms): 614 s on 32 vCPUs (AMD EPYC).", "convergence of saddles, with the descents to their ends, by B3LYP-D4 in C-PCM water, in PySCF, 2 runs (26 atoms): 765 to 1,460 s each on 16 vCPUs (AMD EPYC).", "relaxation of the lowest candidates by B3LYP-D4 in C-PCM water, in PySCF, 3 runs (26 atoms): 446 to 907 s each on 16 vCPUs (AMD EPYC).", "search by a learned potential (OrbMol-v2) plus a model of solvation, 5 runs (13 to 26 atoms): 116 to 737 s each on 16 vCPUs (AMD EPYC, Intel Xeon).", "vibrations by B3LYP-D4 in C-PCM water, in PySCF, 4 runs (26 atoms): 594 to 955 s each on 32 vCPUs (AMD EPYC).", "def2-TZVPD single points in PySCF, in four functionals in SMD water, and in ωB97M-V also in C-PCM and a vacuum, 5 runs (26 atoms): 734 to 939 s each on 8 vCPUs (AMD EPYC).", "relaxation of the lowest candidates by B3LYP-D4 in C-PCM water, in PySCF (13 atoms): 307 s on 8 vCPUs (AMD EPYC).", "vibrations by B3LYP-D4 in C-PCM water, in PySCF (13 atoms): 209 s on 16 vCPUs (AMD EPYC).", "relaxation of the lowest candidates by B3LYP-D4 in C-PCM water, in PySCF, 4 runs (3 to 13 atoms): 17 to 284 s each on 4 vCPUs (AMD EPYC).", "vibrations by B3LYP-D4 in C-PCM water, in PySCF, 4 runs (3 to 13 atoms): 7 to 149 s each on 4 vCPUs (AMD EPYC, Intel Xeon).", "search by a learned potential (OrbMol-v2) plus a model of solvation, 3 runs (3 to 9 atoms): 10 to 228 s each on 4 vCPUs (AMD EPYC).", "def2-TZVPD single points in PySCF, in four functionals in SMD water, and in ωB97M-V also in C-PCM and a vacuum, 5 runs (3 to 13 atoms): 18 to 458 s each on 4 vCPUs (AMD EPYC)."]}